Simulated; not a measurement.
{"film": "amorphous In–Ga–Zn oxide (In:Ga:Zn = 3:1:1)", "defect": "an oxygen vacancy", "method": "Plane-wave PAW DFT in VASP 6.6.1, with the potentials In_d, Ga_d_GW, Zn, O and H, at 450 eV, in a periodic amorphous cell of about 72 metal atoms, made self-consistent at the one k-point (¼, ¼, ¼). Each run begins with a rough one in PBEsol, which in a charged cell gives a BRMIX warning, as it starts from neutral atoms. Every run is a single point at a structure that r²SCAN relaxed in our DFT code, in a cell that a learned potential had quenched. A defect's structure is a minimum from a search about one site. It needn't be the lowest there, nor its charge the stable one. The cell has one defect for about 100 O, and a uniform background cancels any charge. Its O are matched to the perfect film's by the least movement, which also names any vacant site, and a distance from the defect is from the nearest of that site and its H. The O K edge is the absorption of X-rays by one O's 1s electron, in the dipole approximation, as the mean of three polarisations. The cell is made self-consistent, without spin, with a whole 1s electron or half of one taken from that O and from the cell, in the meta-GGA r²SCAN or LAK. With that density held, the empty levels are found at four special k-points. A line's energy is its level, plus the cost in total energy of the whole hole in the same functional, plus one constant for each method, which puts crystalline ZnO's highest peak at 537.6 eV, the median of seven published spectra, which span 1.1 eV. Lines are Gaussians, 1 eV wide at half height, and there are no vibrations or excitations of a second electron. Everything is for 528 to 548 eV. The edge is where the cross-section first reaches 0.25 Mb, the mean energy is weighted by it, and a peak is a maximum that stands out by 3% of the highest. An initial-state shift is the depth of r²SCAN's 1s level with no hole, less the mean in the perfect cell. For that, the levels of the half of the atoms that lie furthest from the defect are aligned with the perfect cell's. The O is the hydroxyl's, or at a vacancy the one within 4 Å whose level the vacancy changes most, up or down. It's compared with the O at the same site of the perfect film. A film's spectrum would be the mean over all its O. In, Ga and Zn count as bonded to O within 2.65, 2.35 and 2.5 Å, and to H within 2.45, 2.2 and 2.25, and H to O within 1.3.", "film's_making": "The film is modelled by 8 cubic, periodic and stoichiometric cells of 168 atoms, with no surface and no hydrogen of their own. A learned potential cooled each from a melt, at 10 K/ps from 1,900 to 700 K, at no pressure. r²SCAN relaxed the cells to zero pressure, though a cube keeps a shear stress of about 1 GPa, and aged them: it put a vacancy (neutral, and +2) or a proton at each O, or a hydride beside each metal atom, relaxed, undid that and relaxed again, and kept any form that was over 0.04 eV lower with no O–O or metal–metal bond. A wider search can still find lower ones. A sputtered or ALD film isn't made so, and its structure may differ.", "known_errors": "At three sites in r²SCAN with a whole hole, a 3×3×3 mesh in place of the four k-points changed the cross-section by 1% on average, and moved the edge and peaks by at most 0.1 eV, though a faint peak can come or go. No larger cell was tried, and no second code has repeated a spectrum.", "lab_check": "Six measured peaks of crystalline β-Ga₂O₃, In₂O₃ and Mg(OH)₂ were compared with our nearest ones. On the scale that we had fixed beforehand, from the highest peaks of ZnO and MgO, r²SCAN's with a whole hole were 1.0 eV off on average, or 30% of the peaks' spacing, which misses our bar of 15%. That matched different peaks of MgO, so after seeing the spectra we set the scale here on ZnO alone. On it the miss is 0.5 eV (15%) with a whole hole in either functional, which is no fresh test. Half a hole does as well on the oxides, but gives no separate first peak in the hydroxide. The heights weren't checked, and we found no measured spectrum of a film like these or of a defect.", "series": "O K edges: oxygen vacancies in amorphous In–Ga–Zn oxide (In:Ga:Zn = 3:1:1)", "cell": {"name": "cell 1, site 95", "atoms_with_no_defect": "In42 Ga14 Zn14 O98", "side_Å": 13.01, "film's_density_g/cm³": 6.27}, "charge": "0", "metals_about_the_vacant_site_in_the_perfect_film": "In2Zn", "atoms_within_4_Å_of_the_defect_or_described_below,_by_their_numbers_in_this_cell,_xyz_in_Å": "the vacant site: 0.00 0.00 0.00; In 18: -0.45 0.75 1.44; Zn 69: -0.41 0.77 -1.62; In 3: -0.86 -1.70 -0.19; O 89: -1.57 1.52 -0.14; O 127: 1.30 2.18 0.77; O 114: 1.24 -0.16 -2.36; O 80: 1.34 -2.33 0.03; O 132: -1.52 -0.56 -2.54; O 108: 1.02 -0.04 2.86; O 143: -3.08 -1.17 0.10; In 11: 2.19 -1.56 1.94; O 124: -1.84 -0.55 2.74; Zn 58: 3.06 1.23 0.58; O 142: -0.24 2.70 -2.01; Zn 64: -3.34 0.68 -0.37; In 13: 2.72 -1.44 -1.55; O 116: 3.48 -0.68 0.31; Zn 67: 1.51 3.20 -1.04; O 82: -0.94 2.41 2.64; Zn 60: 0.09 -1.33 -3.46; O 164: -1.56 -3.13 1.42; O 92: 2.92 1.87 -1.51; O 115: -1.21 -3.53 -1.13; Ga 42: -1.97 3.13 -1.31", "about_this_form": ["In r²SCAN this form's highest filled level lies over the conduction edge or within 0.3 eV of it, so in a larger cell the band may take its electrons.", "The film doesn't go back once this defect is undone, so its changes include a lasting rearrangement."], "O": "atom 142", "is": "the most changed O within 4 Å", "neighbours_(and_how_many_O_each_metal_has)": "Ga at 1.91 Å (5 O), Zn at 1.98 Å (4 O), Zn at 2.06 Å (5 O), In at 2.08 Å (6 O)", "from_the_defect_Å": 3.38, "in_the_perfect_film": "Ga at 1.90 Å (5 O), Zn at 1.91 Å (4 O), Zn at 2.12 Å (5 O), In at 2.16 Å (6 O)", "moved_from_there_Å": 0.18, "initial-state_shift_in_r²SCAN_eV": 0.41, "of_which_the_change_from_the_perfect_film_eV": -0.41, "absorption_in_the_perfect_film": {"cross-section_in_Mb_at_every_0.5_eV_from_528_eV": {"r²SCAN, whole hole": "0.00 0.00 0.00 0.00 0.00 0.00 0.01 0.04 0.11 0.22 0.35 0.54 0.77 0.96 1.15 1.31 1.31 1.15 1.07 0.98 0.78 0.59 0.50 0.57 0.62 0.50 0.41 0.39 0.39 0.39 0.37 0.34 0.31 0.28 0.25 0.24 0.25 0.28 0.31 0.33 0.34", "r²SCAN, half a hole": "0.00 0.00 0.00 0.00 0.00 0.01 0.03 0.07 0.16 0.26 0.35 0.46 0.61 0.79 0.97 1.17 1.34 1.33 1.38 1.38 1.11 0.80 0.75 0.83 0.77 0.65 0.58 0.54 0.53 0.51 0.46 0.42 0.38 0.33 0.29 0.29 0.30 0.33 0.36 0.35 0.34", "LAK, whole hole": "0.00 0.00 0.00 0.00 0.00 0.00 0.01 0.05 0.13 0.24 0.36 0.56 0.79 0.97 1.14 1.29 1.24 1.08 1.02 0.94 0.74 0.56 0.48 0.55 0.60 0.48 0.38 0.36 0.37 0.37 0.36 0.33 0.30 0.27 0.25 0.24 0.25 0.27 0.30 0.33 0.33"}, "peaks_in_eV_(and_Mb)": {"r²SCAN, whole hole": "535.7 (1.34), 539.9 (0.62)", "r²SCAN, half a hole": "537.2 (1.41), 539.6 (0.83)", "LAK, whole hole": "535.6 (1.29), 539.9 (0.61)"}, "edge_eV": {"r²SCAN, whole hole": 532.61, "r²SCAN, half a hole": 532.46, "LAK, whole hole": 532.55}, "mean_energy_eV": {"r²SCAN, whole hole": 538.42, "r²SCAN, half a hole": 538.74, "LAK, whole hole": 538.37}}, "absorption_with_the_defect": {"cross-section_in_Mb_at_every_0.5_eV_from_528_eV": {"r²SCAN, whole hole": "0.00 0.00 0.00 0.00 0.00 0.00 0.03 0.08 0.16 0.25 0.38 0.57 0.74 0.93 1.08 1.18 1.10 0.93 0.95 0.97 0.80 0.63 0.62 0.62 0.54 0.46 0.45 0.44 0.43 0.44 0.41 0.38 0.39 0.37 0.35 0.34 0.33 0.32 0.33 0.34 0.35", "r²SCAN, half a hole": "0.00 0.00 0.00 0.00 0.00 0.02 0.06 0.11 0.18 0.28 0.41 0.52 0.63 0.79 0.94 1.14 1.16 1.10 1.22 1.19 0.97 0.88 0.87 0.79 0.66 0.61 0.61 0.59 0.58 0.54 0.48 0.49 0.46 0.43 0.43 0.42 0.39 0.39 0.39 0.37 0.37", "LAK, whole hole": "0.00 0.00 0.00 0.00 0.00 0.01 0.04 0.10 0.17 0.26 0.38 0.58 0.75 0.95 1.09 1.13 1.00 0.86 0.92 0.93 0.76 0.61 0.59 0.59 0.52 0.44 0.43 0.42 0.41 0.43 0.40 0.37 0.37 0.36 0.34 0.34 0.33 0.32 0.33 0.34 0.35"}, "peaks_in_eV_(and_Mb)": {"r²SCAN, whole hole": "535.6 (1.18), 537.3 (0.98)", "r²SCAN, half a hole": "535.7 (1.18), 537.2 (1.24)", "LAK, whole hole": "535.4 (1.13), 537.3 (0.96)"}, "edge_eV": {"r²SCAN, whole hole": 532.5, "r²SCAN, half a hole": 532.36, "LAK, whole hole": 532.46}, "mean_energy_eV": {"r²SCAN, whole hole": 538.71, "r²SCAN, half a hole": 538.99, "LAK, whole hole": 538.67}}, "change_from_the_perfect_film_eV": {"edge": {"r²SCAN, whole hole": -0.11, "r²SCAN, half a hole": -0.09, "LAK, whole hole": -0.09}, "mean energy": {"r²SCAN, whole hole": 0.29, "r²SCAN, half a hole": 0.24, "LAK, whole hole": 0.3}}, "run_times": ["r²SCAN ground state, with core levels and field gradients, in VASP, 2 runs (167 to 168 atoms): 467 to 529 s each on 16 vCPUs (Intel Xeon).", "r²SCAN single point with a core hole, and its absorption at that density, in VASP, 2 runs (167 to 168 atoms): 1,646 to 2,364 s each on 16 vCPUs (AMD EPYC, Intel Xeon).", "r²SCAN single point with half a core hole, and its absorption at that density, in VASP, 2 runs (167 to 168 atoms): 1,802 to 3,333 s each on 16 vCPUs (Intel Xeon).", "LAK single point with a core hole, and its absorption at that density, in VASP, 2 runs (167 to 168 atoms): 2,213 to 2,432 s each on 16 vCPUs (Intel Xeon).", "LAK ground state, with core levels and field gradients, in VASP, 2 runs (167 to 168 atoms): 725 to 913 s each on 16 vCPUs (Intel Xeon)."]}